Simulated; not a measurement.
{"subject": "A step of wet etching: the Si–Si bond of Si(OSiH₃)₃–SiH₃, attacked in water by water, with 3 further water molecules", "context": "The cluster is a free molecule that stands for one site of silicon under its native oxide, with no lattice to hold it. The etchant is met in rinses and every aqueous bath. Clusters and etchants are crossed systematically, so this needn't be a workable etch, and one step's rate isn't a film's etch rate.", "cluster_smiles": "[SiH3]O[Si:1](O[SiH3])(O[SiH3])[SiH3:2]", "etchant_smiles": "[OH2:3]", "numbered_atoms": "1 is the centre, 2 leaves it, and 3 or an atom like it attacks. Protons on N, O, S and halogens are free to move, so the names are of the starting forms.", "total_charge": 0, "method": {"search": "A learned potential (OrbMol-v2), with a correction for the solvent that we fitted to DFT, searched at random for the complexes, intermediates and saddles, with protons passing directly or by way of the other molecules. It kept only paths on which the named etchant breaks the named bond, though a water may bind the centre too, and which leave the cluster's other bonds whole. So an attack by another of the molecules, on another bond or on a capping group may be faster. Most of that search ran on a quicker network that we taught to copy the potential, which then refined the lowest. All structures are closed shells, so no path by way of radicals, or of the solid's own electrons and holes, was searched.", "structures_and_vibrations": "B3LYP-D4 in PySCF, in a C-PCM continuum of water with SMD's radii (but at least 2 Å for metals), then converged the lowest candidates, followed each saddle downhill to both its ends by relaxations in short steps, and gave the vibrations, by differences of its forces. Its basis is def2-SVP on H to F, and def2-TZVP on heavier atoms without the main groups' f functions, with diffuse functions on N, chalcogens and halogens. Every structure, vibration and energy here is from DFT or beyond. ", "energies": "Final energies are single points by PySCF, in the def2-TZVPD basis with density fitting, in SMD's continuum of water at 25 °C, with SMD18's radii for Br and I and at least 2 Å for each metal. Elements past Kr have def2's scalar-relativistic core potentials, and there is no other relativity, no spin–orbit coupling and no counterpoise correction. The second continuum is C-PCM, with 1.2 times the van der Waals radii (1.32 Å for H, and at least 2.4 Å for metals) and no surface tensions. The values in a vacuum are on the same structures. There most ions with two or more negative charges don't bind their last electrons, which only the basis holds in. CCSD(T) is a composite estimate of its basis limit in a vacuum, with ωB97M-V's solvation energy added: Hartree–Fock in quadruple zeta, MP2's correlation extrapolated from triple and quadruple zeta (both by PySCF), and Psi4's DLPNO-CCSD(T) less its local MP2 in triple zeta, with its normal cut-offs, but for a tight one on pairs and looser ones on triples. The bases are jun-cc-pV(n+d)Z for H, B to F and Al to Cl, cc-pwCVnZ for the d block, and aug-cc-pwCVnZ less its highest diffuse shell for the heavier p block, with core potentials from Cu on. The d block's outer cores and the heavier p block's d shells are correlated, and other cores are frozen. On 14 small reactions of ours, the local approximation was 0.014 eV (0.6% of their mean size) from canonical CCSD(T) on average, and at most 0.04 eV (3%), and bound every complex a little too weakly.", "charges_and_bond_orders": "Charges, Wiberg's bond orders (both in intrinsic atomic orbitals) and frontier levels are ωB97M-V's in SMD. Atoms are numbered by their lines in that point's own structure, and angles are in degrees.", "free_energies": "A free energy adds to each method's energy the zero-point and thermal terms of a rigid rotor and harmonic oscillator, with Grimme's free-rotor entropy for soft modes, at 1 mol/L. Each state is the lowest arrangement that was found for it, with no symmetry number or entropy of conformers, so values are for one bond. Changes of conformer and of hydrogen bonds, the moves of protons away from an intermediate's centre or within the reactants' and products' complexes, and a metal's uptake of water are all taken to be fast.", "barriers_and_rates": "The barrier is the largest rise in free energy along the path, from the separate reactants, their complex, or any intermediate that is reached before that rise's top. B3LYP-D4, with estimated thermal terms, judges which minima off the path are so reached. But where such a minimum seemed deep enough to raise the barrier, and its way in lay within about 30 kJ/mol of that top, ωB97M-V at 25 °C settles it for all methods. Every method's barrier is along the path that is lowest by ωB97M-V, which needn't be its own lowest. Rates are Eyring's, with no tunnelling or recrossing. The continuum is that of pure water at 25 °C at every temperature, which is a rough stand-in for a hot or concentrated bath, and its own entropy is counted in the energy. Bringing molecules together costs a gas's entropy here, so a barrier from the separate reactants probably grows too fast with temperature, by roughly 15 kJ/mol in 100 K, and these rates give no reliable activation energy."}, "known_errors": "These calculations missed their check against measurements, in every method. On 31 measured rates of molecules in water, ωB97M-V's barriers are 13 kJ/mol (17%) off on average, which is over a hundredfold in rate. It orders 49 of 53 clearly different pairs of molecules' rates rightly, but its differences are about as far off as the measured ones are large. Against 19 etch rates of Si, Ge and their compounds, each taken as one site's barrier, it's 27 kJ/mol (30%) off, and orders only 16 of 21 clear pairs rightly, so it doesn't predict selectivities. Its 22 activation energies are 30 kJ/mol (51%) too low on average. No molecule tested an oxidation, fluoride's attack on Si, or any bond of Si or Ge but Si–O, and nothing tested HfO₂, ZrO₂, a low-k film or any III–V compound but AlN. For Si–Si and Si–H bonds, ωB97M-V's barriers are 4 kJ/mol (5%) off on average against five etch rates of silicon, in baths with no oxidant. In our own tests, three new searches in place of the one, with an earlier and less thorough way of following them up, moved 102 barriers by 4 kJ/mol (6%) on average, 13 of them by over 10, and by at most 26. Converging and vibrating the structures again in a triple-zeta basis on every atom moved 21 smaller cases' barriers by 1.2 kJ/mol (1.4%) on average, and by at most 4. The forces leave out the grid's response. Adding it, on a finer grid, moved 34 structures' free energies by 0.3 kJ/mol on average (0.4% of a typical barrier), and by at most 3.", "separate_reactants": {"about": "The zero of every level is the cluster alone at 1 mol/L, and the etchant together with its waters at 13.8 mol/L, which is pure water's 55.3 shared among such clusters, each in the continuum.", "cluster": {"centre": "Si3", "centre's_charge": 1.52, "centre's_neighbours": [{"atoms": "Si3–Si4", "group": "SiH₃, which leaves", "length_ang": 2.328, "bond_order": 0.92, "charge": 0.35}, {"atoms": "Si3–O2", "group": "O(Si)", "length_ang": 1.635, "bond_order": 0.73, "charge": -1.01, "hydrogen_bonds_accepted": 0, "angle_from_the_leaving_atom": 110}, {"atoms": "Si3–O5", "group": "O(Si)", "length_ang": 1.635, "bond_order": 0.73, "charge": -1.01, "hydrogen_bonds_accepted": 0, "angle_from_the_leaving_atom": 110}, {"atoms": "Si3–O7", "group": "O(Si)", "length_ang": 1.635, "bond_order": 0.73, "charge": -1.01, "hydrogen_bonds_accepted": 0, "angle_from_the_leaving_atom": 110}], "highest_filled_eV": -10.285, "lowest_empty_eV": 0.799, "imaginary_modes_counted_as_real_per_cm": ["11i"]}, "etchant_with_its_waters": {"molecules": "4 H₂O", "highest_filled_eV": -11.552}}, "mechanism": "associative: the centre takes a new group, and the bond breaks afterwards", "lowest_path_found": [{"point": "the reactants' complex", "molecules": "Si₅H₁₂O₃ + 4 H₂O", "free_energy_at_25_C_kJ_per_mol": {"ωB97M-V": 30.6, "PBE0-D3(BJ)": 29.0, "r²SCAN-D4": 26.5, "LC-ωPBE-D3(BJ)": 30.0, "ωB97M-V in C-PCM": 38.7}, "energy_without_thermal_terms_by_ωB97M-V_kJ_per_mol": -26.2, "centre": "Si3", "centre's_charge": 1.52, "centre's_neighbours": [{"atoms": "Si3–Si8", "group": "SiH₃, which leaves", "length_ang": 2.336, "bond_order": 0.9, "charge": 0.32}, {"atoms": "Si3–O2", "group": "O(Si)", "length_ang": 1.64, "bond_order": 0.72, "charge": -1.01, "hydrogen_bonds_accepted": 1, "angle_from_the_leaving_atom": 111}, {"atoms": "Si3–O4", "group": "O(Si)", "length_ang": 1.641, "bond_order": 0.72, "charge": -1.0, "hydrogen_bonds_accepted": 1, "angle_from_the_leaving_atom": 112}, {"atoms": "Si3–O6", "group": "O(Si)", "length_ang": 1.622, "bond_order": 0.74, "charge": -1.0, "hydrogen_bonds_accepted": 0, "angle_from_the_leaving_atom": 111}]}, {"point": "saddle 1", "what": "Between the two ends of its descents, Si3–O11 forms, H28 moves from O10 to O9 and H30 moves from O11 to O10.", "unstable_mode_per_cm": "617i", "that_mode_mostly_changes": ["O9–H28", "O10–H28"], "free_energy_at_25_C_kJ_per_mol": {"ωB97M-V": 95.2, "PBE0-D3(BJ)": 90.6, "r²SCAN-D4": 82.1, "LC-ωPBE-D3(BJ)": 93.3, "ωB97M-V in C-PCM": 106.4}, "energy_without_thermal_terms_by_ωB97M-V_kJ_per_mol": 36.1, "centre": "Si3", "centre's_charge": 1.5, "centre's_neighbours": [{"atoms": "Si3–Si8", "group": "SiH₃, which leaves", "length_ang": 2.35, "bond_order": 0.86, "charge": 0.28}, {"atoms": "Si3–O2", "group": "O(Si)", "length_ang": 1.706, "bond_order": 0.64, "charge": -0.99, "hydrogen_bonds_accepted": 1, "angle_from_the_leaving_atom": 122}, {"atoms": "Si3–O4", "group": "O(Si)", "length_ang": 1.786, "bond_order": 0.51, "charge": -1.03, "hydrogen_bonds_accepted": 0, "angle_from_the_leaving_atom": 87}, {"atoms": "Si3–O6", "group": "O(Si)", "length_ang": 1.683, "bond_order": 0.66, "charge": -1.0, "hydrogen_bonds_accepted": 0, "angle_from_the_leaving_atom": 123}, {"atoms": "Si3–O11", "group": "OH", "length_ang": 1.815, "bond_order": 0.51, "charge": -0.86, "hydrogen_bonds_accepted": 1, "angle_from_the_leaving_atom": 91}], "other_changing_bonds": [{"atoms": "O9–H28", "length_ang": 1.233, "bond_order": 0.4}, {"atoms": "O10–H28", "length_ang": 1.187, "bond_order": 0.44}, {"atoms": "O10–H30", "length_ang": 1.044, "bond_order": 0.63}, {"atoms": "O11–H30", "length_ang": 1.491, "bond_order": 0.21}]}, {"point": "intermediate 1", "what": "an adduct", "molecules": "Si₅H₁₃O₄⁻ + H₃O⁺ + 2 H₂O", "free_energy_at_25_C_kJ_per_mol": {"ωB97M-V": 83.5, "PBE0-D3(BJ)": 79.8, "r²SCAN-D4": 73.8, "LC-ωPBE-D3(BJ)": 82.0, "ωB97M-V in C-PCM": 91.7}, "energy_without_thermal_terms_by_ωB97M-V_kJ_per_mol": 20.8, "centre": "Si3", "centre's_charge": 1.51, "centre's_neighbours": [{"atoms": "Si3–Si8", "group": "SiH₃, which leaves", "length_ang": 2.35, "bond_order": 0.86, "charge": 0.27}, {"atoms": "Si3–O2", "group": "O(Si)", "length_ang": 1.764, "bond_order": 0.54, "charge": -1.03, "hydrogen_bonds_accepted": 0, "angle_from_the_leaving_atom": 97}, {"atoms": "Si3–O4", "group": "O(Si)", "length_ang": 1.681, "bond_order": 0.66, "charge": -1.0, "hydrogen_bonds_accepted": 0, "angle_from_the_leaving_atom": 120}, {"atoms": "Si3–O6", "group": "O(Si)", "length_ang": 1.861, "bond_order": 0.44, "charge": -0.97, "hydrogen_bonds_accepted": 1, "angle_from_the_leaving_atom": 86}, {"atoms": "Si3–O11", "group": "OH", "length_ang": 1.698, "bond_order": 0.67, "charge": -0.87, "hydrogen_bonds_accepted": 1, "angle_from_the_leaving_atom": 121}]}, {"point": "saddle 2", "what": "Between the two ends of its descents, H31 moves from O11 to O12.", "unstable_mode_per_cm": "449i", "that_mode_mostly_changes": ["O11–H31", "O12–H31"], "free_energy_at_25_C_kJ_per_mol": {"ωB97M-V": 86.2, "PBE0-D3(BJ)": 82.4, "r²SCAN-D4": 74.6, "LC-ωPBE-D3(BJ)": 83.9, "ωB97M-V in C-PCM": 90.9}, "energy_without_thermal_terms_by_ωB97M-V_kJ_per_mol": 29.5, "centre": "Si3", "centre's_charge": 1.51, "centre's_neighbours": [{"atoms": "Si3–Si8", "group": "SiH₃, which leaves", "length_ang": 2.352, "bond_order": 0.87, "charge": 0.28}, {"atoms": "Si3–O2", "group": "O(Si)", "length_ang": 1.676, "bond_order": 0.67, "charge": -1.0, "hydrogen_bonds_accepted": 0, "angle_from_the_leaving_atom": 120}, {"atoms": "Si3–O4", "group": "O(Si)", "length_ang": 1.783, "bond_order": 0.51, "charge": -1.01, "hydrogen_bonds_accepted": 1, "angle_from_the_leaving_atom": 88}, {"atoms": "Si3–O6", "group": "O(Si)", "length_ang": 1.757, "bond_order": 0.55, "charge": -1.03, "hydrogen_bonds_accepted": 0, "angle_from_the_leaving_atom": 96}, {"atoms": "Si3–O12", "group": "OH₂", "length_ang": 1.755, "bond_order": 0.56, "charge": -0.74, "hydrogen_bonds_accepted": 0, "angle_from_the_leaving_atom": 124}], "other_changing_bonds": [{"atoms": "O11–H31", "length_ang": 1.229, "bond_order": 0.4}, {"atoms": "O12–H31", "length_ang": 1.184, "bond_order": 0.43}]}, {"point": "intermediate 2", "what": "an adduct", "molecules": "Si₅H₁₄O₄ + 3 H₂O", "free_energy_at_25_C_kJ_per_mol": {"ωB97M-V": 75.4, "PBE0-D3(BJ)": 78.7, "r²SCAN-D4": 74.3, "LC-ωPBE-D3(BJ)": 77.5, "ωB97M-V in C-PCM": 79.9}, "energy_without_thermal_terms_by_ωB97M-V_kJ_per_mol": 22.3, "centre": "Si3", "centre's_charge": 1.56, "centre's_neighbours": [{"atoms": "Si3–Si8", "group": "SiH₃, which leaves", "length_ang": 2.396, "bond_order": 0.82, "charge": 0.19}, {"atoms": "Si3–O2", "group": "O(Si)", "length_ang": 1.682, "bond_order": 0.64, "charge": -1.0, "hydrogen_bonds_accepted": 1, "angle_from_the_leaving_atom": 94}, {"atoms": "Si3–O4", "group": "O(Si)", "length_ang": 1.653, "bond_order": 0.7, "charge": -1.01, "hydrogen_bonds_accepted": 0, "angle_from_the_leaving_atom": 98}, {"atoms": "Si3–O6", "group": "O(Si)", "length_ang": 1.653, "bond_order": 0.69, "charge": -1.01, "hydrogen_bonds_accepted": 0, "angle_from_the_leaving_atom": 99}, {"atoms": "Si3–O12", "group": "OH₂", "length_ang": 2.041, "bond_order": 0.32, "charge": -0.72, "hydrogen_bonds_accepted": 0, "angle_from_the_leaving_atom": 179}]}, {"point": "saddle 3", "what": "Between the two ends of its descents, Si3–Si8 breaks and H32 moves from O12 to O9.", "unstable_mode_per_cm": "108i", "that_mode_mostly_changes": ["Si3–Si8"], "free_energy_at_25_C_kJ_per_mol": {"ωB97M-V": 114.3, "PBE0-D3(BJ)": 116.7, "r²SCAN-D4": 113.6, "LC-ωPBE-D3(BJ)": 126.5, "ωB97M-V in C-PCM": 122.9}, "energy_without_thermal_terms_by_ωB97M-V_kJ_per_mol": 60.6, "centre": "Si3", "centre's_charge": 1.88, "centre's_neighbours": [{"atoms": "Si3–Si8", "group": "SiH₃, which leaves", "length_ang": 3.26, "bond_order": 0.2, "charge": -0.23}, {"atoms": "Si3–O2", "group": "O(Si)", "length_ang": 1.632, "bond_order": 0.72, "charge": -1.0, "hydrogen_bonds_accepted": 1, "angle_from_the_leaving_atom": 82}, {"atoms": "Si3–O4", "group": "O(Si)", "length_ang": 1.612, "bond_order": 0.76, "charge": -1.0, "hydrogen_bonds_accepted": 0, "angle_from_the_leaving_atom": 82}, {"atoms": "Si3–O6", "group": "O(Si)", "length_ang": 1.611, "bond_order": 0.77, "charge": -1.0, "hydrogen_bonds_accepted": 0, "angle_from_the_leaving_atom": 83}, {"atoms": "Si3–O12", "group": "OH₂", "length_ang": 1.741, "bond_order": 0.53, "charge": -0.73, "hydrogen_bonds_accepted": 0, "angle_from_the_leaving_atom": 178}], "other_changing_bonds": [{"atoms": "O9–H32", "length_ang": 1.463, "bond_order": 0.23}, {"atoms": "O12–H32", "length_ang": 1.049, "bond_order": 0.6}], "other_imaginary_modes_counted_as_real_per_cm": ["86i"]}, {"point": "intermediate 3", "what": "an intermediate with the bond broken and a new group on the centre", "molecules": "Si₄H₁₀O₄ + SiH₃⁻ + H₃O⁺ + 2 H₂O", "free_energy_at_25_C_kJ_per_mol": {"ωB97M-V": 83.6, "PBE0-D3(BJ)": 79.4, "r²SCAN-D4": 71.5, "LC-ωPBE-D3(BJ)": 98.0, "ωB97M-V in C-PCM": 96.6}, "energy_without_thermal_terms_by_ωB97M-V_kJ_per_mol": 30.0, "centre": "Si3", "centre's_charge": 1.93, "centre's_neighbours": [{"atoms": "Si3–Si8", "group": "SiH₃, which leaves", "length_ang": 4.112, "bond_order": 0, "charge": -0.21}, {"atoms": "Si3–O2", "group": "O(Si)", "length_ang": 1.613, "bond_order": 0.75, "charge": -1.01, "hydrogen_bonds_accepted": 0, "angle_from_the_leaving_atom": 141}, {"atoms": "Si3–O4", "group": "O(Si)", "length_ang": 1.644, "bond_order": 0.69, "charge": -1.0, "hydrogen_bonds_accepted": 1, "angle_from_the_leaving_atom": 68}, {"atoms": "Si3–O6", "group": "O(Si)", "length_ang": 1.62, "bond_order": 0.73, "charge": -1.01, "hydrogen_bonds_accepted": 0, "angle_from_the_leaving_atom": 109}, {"atoms": "Si3–O12", "group": "OH", "length_ang": 1.625, "bond_order": 0.77, "charge": -0.91, "hydrogen_bonds_accepted": 1, "angle_from_the_leaving_atom": 45}]}, {"point": "saddle 4", "what": "Between the two ends of its descents, H27 moves from O10 to Si8 and H30 moves from O11 to O10.", "unstable_mode_per_cm": "516i", "that_mode_mostly_changes": ["O11–H30", "O10–H30"], "free_energy_at_25_C_kJ_per_mol": {"ωB97M-V": 78.1, "PBE0-D3(BJ)": 74.4, "r²SCAN-D4": 64.1, "LC-ωPBE-D3(BJ)": 88.7, "ωB97M-V in C-PCM": 89.2}, "energy_without_thermal_terms_by_ωB97M-V_kJ_per_mol": 30.5, "note": "By ωB97M-V, with the thermal terms, it lies under a neighbouring minimum, and so is no barrier from that side.", "centre": "Si3", "centre's_charge": 1.93, "centre's_neighbours": [{"atoms": "Si3–Si8", "group": "SiH₃, which leaves", "length_ang": 3.927, "bond_order": 0, "charge": -0.23}, {"atoms": "Si3–O2", "group": "O(Si)", "length_ang": 1.614, "bond_order": 0.75, "charge": -1.01, "hydrogen_bonds_accepted": 0, "angle_from_the_leaving_atom": 163}, {"atoms": "Si3–O4", "group": "O(Si)", "length_ang": 1.637, "bond_order": 0.7, "charge": -1.01, "hydrogen_bonds_accepted": 1, "angle_from_the_leaving_atom": 76}, {"atoms": "Si3–O6", "group": "O(Si)", "length_ang": 1.612, "bond_order": 0.75, "charge": -1.01, "hydrogen_bonds_accepted": 0, "angle_from_the_leaving_atom": 83}, {"atoms": "Si3–O12", "group": "OH", "length_ang": 1.638, "bond_order": 0.74, "charge": -0.89, "hydrogen_bonds_accepted": 1, "angle_from_the_leaving_atom": 57}], "other_changing_bonds": [{"atoms": "Si8–H27", "length_ang": 2.227, "bond_order": 0.21}, {"atoms": "O10–H27", "length_ang": 1.035, "bond_order": 0.65}, {"atoms": "O10–H30", "length_ang": 1.202, "bond_order": 0.43}, {"atoms": "O11–H30", "length_ang": 1.218, "bond_order": 0.41}]}, {"point": "the products' complex", "molecules": "Si₄H₁₀O₄ + SiH₄ + 3 H₂O", "free_energy_at_25_C_kJ_per_mol": {"ωB97M-V": -97.5, "PBE0-D3(BJ)": -79.3, "r²SCAN-D4": -91.9, "LC-ωPBE-D3(BJ)": -89.0, "ωB97M-V in C-PCM": -93.0}, "energy_without_thermal_terms_by_ωB97M-V_kJ_per_mol": -143.8, "centre": "Si3", "centre's_charge": 1.93, "centre's_neighbours": [{"atoms": "Si3–Si8", "group": "SiH₄, which leaves", "length_ang": 4.071, "bond_order": 0, "charge": 0.57}, {"atoms": "Si3–O2", "group": "O(Si)", "length_ang": 1.613, "bond_order": 0.73, "charge": -1.01, "hydrogen_bonds_accepted": 0}, {"atoms": "Si3–O4", "group": "O(Si)", "length_ang": 1.615, "bond_order": 0.74, "charge": -1.01, "hydrogen_bonds_accepted": 0}, {"atoms": "Si3–O6", "group": "O(Si)", "length_ang": 1.646, "bond_order": 0.68, "charge": -1.01, "hydrogen_bonds_accepted": 1}, {"atoms": "Si3–O9", "group": "OH", "length_ang": 1.618, "bond_order": 0.8, "charge": -0.93, "hydrogen_bonds_accepted": 0}]}], "barrier": {"at_25_C_kJ_per_mol": {"ωB97M-V": 114.3, "PBE0-D3(BJ)": 116.7, "r²SCAN-D4": 113.6, "LC-ωPBE-D3(BJ)": 126.5, "ωB97M-V in C-PCM": 122.9}, "range_over_the_methods_kJ_per_mol": 12.9, "that_range_as_percent_of_ωB97M-V's_barrier": 11, "by_ωB97M-V_it_runs": "from the separate reactants to saddle 3", "its_parts_by_ωB97M-V_kJ_per_mol": {"energy_in_a_vacuum": 135.0, "the_continuum": -74.4, "zero_point_energy": 2.6, "thermal_enthalpy": -1.8, "minus_T_times_entropy": 52.9}, "the_same_rise_by_the_structures'_B3LYP-D4_kJ_per_mol": 131.1}, "rates": [{"celsius": 25, "barrier_by_ωB97M-V_kJ_per_mol": 114.3, "log10_of_the_rate_per_second_in_pure_water": {"ωB97M-V": -7.2, "PBE0-D3(BJ)": -7.6, "r²SCAN-D4": -7.1, "LC-ωPBE-D3(BJ)": -9.4, "ωB97M-V in C-PCM": -8.7}}, {"celsius": 80, "barrier_by_ωB97M-V_kJ_per_mol": 123.8, "log10_of_the_rate_per_second_in_pure_water": {"ωB97M-V": -5.4, "PBE0-D3(BJ)": -5.8, "r²SCAN-D4": -5.3, "LC-ωPBE-D3(BJ)": -7.3, "ωB97M-V in C-PCM": -6.7}}, {"celsius": 160, "barrier_by_ωB97M-V_kJ_per_mol": 137.6, "log10_of_the_rate_per_second_in_pure_water": {"ωB97M-V": -3.6, "PBE0-D3(BJ)": -3.9, "r²SCAN-D4": -3.6, "LC-ωPBE-D3(BJ)": -5.1, "ωB97M-V in C-PCM": -4.7}}], "another_path": {"mechanism": "associative: the centre takes a new group, and the bond breaks afterwards", "points": ["the reactants' complex", "saddle 1", "intermediate 1", {"point": "saddle 5", "what": "Between the two ends of its descents, Si3–Si8 breaks, H28 moves from O10 to O11 and H29 moves from O11 to Si8.", "unstable_mode_per_cm": "154i", "that_mode_mostly_changes": ["Si3–Si8"], "free_energy_at_25_C_kJ_per_mol": {"ωB97M-V": 116.3, "PBE0-D3(BJ)": 114.3, "r²SCAN-D4": 110.3, "LC-ωPBE-D3(BJ)": 128.9, "ωB97M-V in C-PCM": 129.2}, "energy_without_thermal_terms_by_ωB97M-V_kJ_per_mol": 54.7, "centre": "Si3", "centre's_charge": 1.8, "centre's_neighbours": [{"atoms": "Si3–Si8", "group": "SiH₃, which leaves", "length_ang": 2.947, "bond_order": 0.34, "charge": -0.14}, {"atoms": "Si3–O2", "group": "O(Si)", "length_ang": 1.636, "bond_order": 0.72, "charge": -1.0, "hydrogen_bonds_accepted": 0, "angle_from_the_leaving_atom": 90}, {"atoms": "Si3–O4", "group": "O(Si)", "length_ang": 1.694, "bond_order": 0.61, "charge": -1.01, "hydrogen_bonds_accepted": 1, "angle_from_the_leaving_atom": 171}, {"atoms": "Si3–O6", "group": "O(Si)", "length_ang": 1.632, "bond_order": 0.7, "charge": -1.0, "hydrogen_bonds_accepted": 0, "angle_from_the_leaving_atom": 74}, {"atoms": "Si3–O11", "group": "OH", "length_ang": 1.676, "bond_order": 0.69, "charge": -0.85, "hydrogen_bonds_accepted": 1, "angle_from_the_leaving_atom": 84}]}, "the products' complex"], "barrier_at_25_C_kJ_per_mol": {"ωB97M-V": 116.3, "PBE0-D3(BJ)": 114.3, "r²SCAN-D4": 110.3, "LC-ωPBE-D3(BJ)": 128.9, "ωB97M-V in C-PCM": 129.2}}, "net_reaction": {"about": "That bond's reaction with the neutral reagent, between separate molecules in the continuum with no explicit water, each at 1 mol/L but for water, which is pure. Against eight measured equilibria, ωB97M-V's net reactions are 28 kJ/mol (109%) too favourable for the four in which HF replaces a borate's OH, and 6 (47%) off on average for the rest.", "smiles": "O + [SiH3]O[Si]([SiH3])(O[SiH3])O[SiH3] >> O[Si](O[SiH3])(O[SiH3])O[SiH3] + [SiH4]", "free_energy_at_25_C_kJ_per_mol": {"ωB97M-V": -125.1, "PBE0-D3(BJ)": -105.1, "r²SCAN-D4": -121.0, "LC-ωPBE-D3(BJ)": -110.3, "CCSD(T)": -121.0, "ωB97M-V in C-PCM": -129.7}, "energy_without_thermal_terms_by_ωB97M-V_kJ_per_mol": -111.5}, "other_saddles_or_held_points": {"about": "These are the structures' own B3LYP-D4 energies, with no thermal terms, above the reactants' complex. None is on the paths above.", "list": [{"between": ["intermediate 3", "intermediate 1"], "is_a_saddle": true, "energy_kJ_per_mol": 97.3, "changing_bonds_ang": ["Si–Si 3.07"]}, {"between": ["the reactants' complex", "an intermediate with the bond broken and a new group on the centre"], "is_a_saddle": true, "energy_kJ_per_mol": 103.7, "changing_bonds_ang": ["Si–Si 3.27"]}, {"between": ["the reactants' complex", "intermediate 3"], "is_a_saddle": true, "energy_kJ_per_mol": 107.7, "changing_bonds_ang": ["Si–Si 2.93", "O–H 1.43", "O–H 1.44", "O–H 1.06", "O–H 1.06"]}]}, "starts_in_the_search": 7832, "series": ["Si–SiH₃, with SiH₃ or OSiH₃ on the centre, in which what changes is the number of OSiH₃ groups on the centre", "Si(OSiH₃)₃–SiH₃ with each etchant"], "structures_ang": {"the separate cluster": ["Si -0.172 -2.527 1.183", "O -0.719 -0.987 0.946", "Si -0.663 0.333 -0.017", "Si -2.732 1.400 -0.045", "O -0.246 -0.140 -1.525", "Si 0.985 -0.308 -2.612", "O 0.492 1.341 0.549", "Si 1.853 1.470 1.474", "H -1.317 -3.462 1.093", "H 0.439 -2.609 2.529", "H 0.837 -2.865 0.150", "H -2.665 2.615 -0.897", "H -3.118 1.797 1.334", "H -3.767 0.484 -0.592", "H 2.266 0.104 -1.988", "H 0.702 0.543 -3.791", "H 1.062 -1.728 -3.026", "H 2.901 2.148 0.678", "H 2.318 0.120 1.874", "H 1.544 2.272 2.681"], "the reactants' complex": ["Si 2.429 1.605 1.361", "O 1.385 0.359 1.025", "Si 1.082 -0.758 -0.137", "O -0.442 -1.313 0.116", "Si -1.305 -2.365 1.069", "O 1.108 0.000 -1.571", "Si 0.828 0.172 -3.185", "Si 2.652 -2.487 -0.057", "O -1.005 2.749 -0.602", "O -2.380 0.450 -1.289", "O -3.586 0.759 1.197", "O -1.121 1.728 1.979", "H 3.825 1.136 1.202", "H 2.169 2.731 0.434", "H 2.180 2.023 2.757", "H -2.642 -2.514 0.456", "H -1.422 -1.813 2.437", "H -0.603 -3.669 1.110", "H -0.192 -0.808 -3.627", "H 0.349 1.550 -3.434", "H 2.095 -0.060 -3.915", "H 2.360 -3.483 -1.120", "H 4.012 -1.930 -0.272", "H 2.606 -3.160 1.266", "H -0.084 2.755 -0.901", "H -0.965 2.479 0.348", "H -1.877 1.290 -1.155", "H -1.763 -0.238 -0.982", "H -3.940 -0.081 1.526", "H -3.290 0.575 0.272", "H -1.996 1.302 1.815", "H -0.468 1.016 1.877"], "saddle 1": ["Si 1.550 0.302 2.284", "O 0.182 0.362 1.342", "Si 0.119 0.602 -0.346", "O 1.866 0.247 -0.453", "Si 3.074 1.043 -1.207", "O 0.392 2.184 -0.852", "Si -0.405 3.352 -1.680", "Si -0.192 -1.192 -1.833", "O -1.654 -1.478 2.174", "O -3.271 -0.925 0.476", "O -1.672 0.881 -0.263", "O -0.274 -3.674 1.567", "H 1.045 0.326 3.682", "H 2.424 1.481 2.090", "H 2.318 -0.950 2.101", "H 3.431 2.325 -0.544", "H 2.758 1.336 -2.631", "H 4.283 0.175 -1.182", "H 0.580 4.402 -2.035", "H -1.007 2.812 -2.926", "H -1.480 3.968 -0.860", "H -1.590 -1.509 -2.247", "H 0.361 -2.447 -1.238", "H 0.582 -0.957 -3.087", "H -1.174 -2.330 1.960", "H -1.005 -0.757 1.955", "H -3.381 -1.624 -0.190", "H -2.536 -1.299 1.331", "H -1.928 1.594 0.344", "H -2.667 -0.183 0.060", "H 0.065 -3.572 0.662", "H -0.792 -4.495 1.546"], "intermediate 1": ["Si 3.442 1.563 0.078", "O 2.175 0.824 0.769", "Si 0.530 0.204 0.628", "O 0.052 1.019 2.018", "Si 0.826 2.069 3.020", "O -1.203 -0.469 0.553", "Si -2.444 0.056 1.509", "Si 0.072 1.127 -1.484", "O -1.776 -2.338 -1.001", "O -2.713 -1.436 -3.258", "O 1.072 -1.396 0.794", "O 0.609 -3.268 -1.117", "H 3.854 0.895 -1.188", "H 4.597 1.527 1.013", "H 3.154 2.989 -0.236", "H 1.330 3.262 2.297", "H -0.182 2.514 4.015", "H 1.948 1.426 3.746", "H -2.682 1.516 1.396", "H -3.660 -0.635 0.996", "H -2.293 -0.315 2.936", "H -1.103 2.043 -1.406", "H -0.282 0.071 -2.476", "H 1.187 1.915 -2.088", "H -2.137 -1.975 -1.877", "H -1.549 -1.526 -0.360", "H -2.299 -0.581 -3.461", "H -3.665 -1.250 -3.216", "H 0.883 -2.599 -0.436", "H 2.031 -1.414 0.933", "H -0.873 -2.784 -1.175", "H 1.097 -3.034 -1.922"], "saddle 2": ["Si 2.855 -1.829 0.979", "O 1.876 -0.737 0.232", "Si 0.396 -0.068 0.645", "O 0.308 0.773 -0.925", "Si 1.383 0.762 -2.166", "O 0.297 -1.003 2.129", "Si 0.076 -1.040 3.737", "Si 0.305 2.042 1.679", "O -2.943 0.503 -3.178", "O -1.840 2.326 -1.538", "O -1.595 -1.482 -2.184", "O -1.014 -0.959 0.098", "H 4.062 -1.963 0.126", "H 2.212 -3.161 1.096", "H 3.276 -1.370 2.325", "H 2.697 1.336 -1.780", "H 0.809 1.616 -3.238", "H 1.604 -0.592 -2.733", "H -0.094 -2.453 4.170", "H 1.237 -0.470 4.470", "H -1.139 -0.282 4.144", "H 0.461 2.018 3.162", "H -0.990 2.727 1.400", "H 1.378 2.926 1.141", "H -2.597 1.246 -2.613", "H -2.677 0.721 -4.085", "H -1.067 1.779 -1.245", "H -2.356 2.489 -0.734", "H -2.156 -2.274 -2.192", "H -2.137 -0.732 -2.608", "H -1.307 -1.198 -1.023", "H -1.317 -1.650 0.711"], "intermediate 2": ["Si -2.377 -0.605 -1.026", "O -0.892 -0.654 -0.302", "Si 0.125 0.421 0.497", "O 1.548 -0.210 1.052", "Si 2.315 -1.054 2.229", "O -0.063 2.031 0.174", "Si -0.873 3.428 0.447", "Si -1.102 0.311 2.552", "O 2.207 -1.924 -1.884", "O 0.291 -3.233 -0.412", "O -0.477 1.425 -3.171", "O 1.176 0.486 -1.251", "H -2.245 -0.984 -2.452", "H -2.947 0.758 -0.915", "H -3.267 -1.575 -0.345", "H 1.895 -2.477 2.195", "H 2.003 -0.489 3.566", "H 3.773 -0.963 1.986", "H 0.108 4.504 0.728", "H -1.662 3.781 -0.757", "H -1.790 3.287 1.605", "H -2.568 0.521 2.344", "H -0.702 1.272 3.626", "H -0.981 -1.048 3.169", "H -0.176 -2.385 -0.262", "H 3.089 -2.028 -1.494", "H 0.581 -3.516 0.469", "H 1.615 -2.503 -1.345", "H -0.125 2.214 -3.612", "H -0.663 0.802 -3.891", "H 0.617 0.800 -2.008", "H 1.567 -0.391 -1.514"], "saddle 3": ["Si -2.515 -0.852 -0.239", "O -0.877 -0.648 -0.478", "Si 0.272 0.453 -0.113", "O 1.460 -0.058 0.849", "Si 1.849 -0.931 2.199", "O -0.134 2.009 -0.191", "Si -0.833 3.293 0.587", "Si -1.355 0.554 2.710", "O 2.498 -1.684 -2.054", "O 0.552 -3.180 -0.925", "O 0.044 1.336 -3.676", "O 1.194 0.410 -1.590", "H -2.965 -1.675 -1.387", "H -3.212 0.450 -0.251", "H -2.777 -1.585 1.017", "H 1.029 -2.160 2.272", "H 1.665 -0.112 3.417", "H 3.279 -1.292 2.054", "H -0.096 3.617 1.827", "H -0.726 4.426 -0.362", "H -2.258 3.035 0.885", "H -2.851 0.818 2.828", "H -0.886 1.514 3.795", "H -1.304 -0.728 3.531", "H -0.023 -2.410 -0.752", "H 3.330 -1.709 -1.556", "H 0.747 -3.543 -0.047", "H 1.905 -2.360 -1.628", "H 0.567 2.022 -4.123", "H -0.113 0.658 -4.353", "H 0.763 0.769 -2.448", "H 1.775 -0.438 -1.799"], "intermediate 3": ["Si -0.779 -3.279 1.083", "O -0.682 -2.261 -0.208", "Si -0.255 -0.881 -0.926", "O 1.235 -0.437 -0.390", "Si 2.663 0.082 -1.076", "O -0.144 -1.129 -2.523", "Si -0.551 -0.683 -4.058", "Si -0.050 3.160 -0.194", "O -2.574 0.333 1.861", "O -0.538 1.398 2.881", "O 1.241 -0.349 2.433", "O -1.346 0.268 -0.562", "H 0.583 -3.591 1.576", "H -1.451 -4.518 0.632", "H -1.569 -2.640 2.162", "H 3.460 -1.099 -1.483", "H 3.383 0.852 -0.040", "H 2.377 0.925 -2.258", "H -1.372 0.550 -4.022", "H 0.695 -0.438 -4.820", "H -1.317 -1.783 -4.688", "H -0.517 4.564 -0.547", "H 0.092 3.414 1.319", "H 1.425 3.331 -0.523", "H -2.717 -0.560 2.214", "H 1.334 -0.392 1.456", "H -0.339 2.171 2.295", "H -1.415 0.954 2.504", "H 2.123 -0.128 2.772", "H 0.226 0.708 2.726", "H -0.990 1.249 -0.532", "H -2.235 0.207 0.938"], "saddle 4": ["Si -0.688 -3.707 0.624", "O -0.830 -2.383 -0.351", "Si -0.338 -0.892 -0.724", "O 1.153 -0.643 -0.094", "Si 2.673 -0.129 -0.537", "O -0.278 -0.728 -2.326", "Si -0.616 0.070 -3.729", "Si 0.090 3.011 -0.800", "O -1.944 -0.853 2.549", "O 0.363 2.238 2.341", "O 0.587 -0.137 2.747", "O -1.397 0.141 -0.024", "H 0.249 -3.416 1.734", "H -0.174 -4.836 -0.185", "H -2.025 -4.044 1.160", "H 2.758 -0.025 -2.009", "H 3.644 -1.126 -0.034", "H 2.929 1.185 0.093", "H -1.584 1.160 -3.472", "H 0.639 0.618 -4.290", "H -1.200 -0.908 -4.677", "H -0.989 3.710 -1.605", "H 1.094 4.145 -0.709", "H 0.741 2.215 -1.918", "H -2.558 -0.358 3.112", "H -0.363 -0.471 2.805", "H 0.154 2.390 1.339", "H -0.411 2.572 2.828", "H 0.934 -0.502 1.907", "H 0.476 1.060 2.550", "H -1.078 1.083 0.035", "H -2.010 -0.443 1.659"], "the products' complex": ["Si -0.183 1.874 1.984", "O 0.410 0.493 1.324", "Si 0.486 -0.957 0.622", "O -0.567 -1.990 1.277", "Si -1.884 -2.413 2.166", "O 0.103 -0.738 -0.964", "Si -0.077 -1.664 -2.335", "Si -3.123 0.385 -0.702", "O 1.956 -1.617 0.769", "O 3.977 -0.245 -0.255", "O 0.665 1.963 -1.754", "O 3.051 2.306 -0.452", "H 0.953 2.634 2.554", "H -0.851 2.686 0.941", "H -1.152 1.539 3.053", "H -3.033 -2.646 1.260", "H -2.215 -1.332 3.125", "H -1.566 -3.659 2.901", "H -0.910 -2.850 -2.030", "H 1.258 -2.096 -2.811", "H -0.732 -0.814 -3.351", "H -3.027 -0.943 -1.353", "H -2.341 1.382 -1.467", "H -2.597 0.294 0.681", "H -4.546 0.802 -0.646", "H 2.734 -1.124 0.376", "H 4.187 -0.525 -1.159", "H 3.661 0.694 -0.340", "H 0.374 1.076 -1.464", "H -0.060 2.554 -1.499", "H 2.891 2.683 0.426", "H 2.160 2.246 -0.878"], "saddle 5": ["Si 0.510 -3.576 0.962", "O 0.815 -2.194 0.107", "Si 0.134 -0.728 -0.149", "O 1.013 -0.288 -1.528", "Si 2.152 -1.092 -2.410", "O 0.542 0.523 0.817", "Si 1.650 1.672 1.200", "Si -1.446 -1.060 2.317", "O 0.375 2.332 -2.218", "O -2.000 1.861 -1.416", "O -1.369 -0.657 -0.888", "O -2.276 2.592 1.018", "H 0.653 -3.370 2.420", "H -0.833 -4.118 0.657", "H 1.539 -4.543 0.508", "H 3.351 -1.393 -1.591", "H 1.610 -2.357 -2.965", "H 2.536 -0.194 -3.525", "H 2.244 1.344 2.518", "H 2.725 1.741 0.181", "H 0.956 2.979 1.285", "H -0.492 -0.855 3.476", "H -2.450 -1.988 2.986", "H -2.238 0.241 2.448", "H 0.470 2.508 -3.167", "H 0.713 1.414 -2.081", "H -1.087 2.176 -1.782", "H -1.880 0.866 -1.308", "H -2.067 -0.976 -0.291", "H -1.539 3.150 1.318", "H -2.208 1.775 1.553", "H -2.102 2.214 -0.450"]}, "run_times": ["search by a learned potential (OrbMol-v2) plus a model of solvation (32 atoms): 887 s on 32 vCPUs (AMD EPYC).", "convergence of saddles, with the descents to their ends, by B3LYP-D4 in C-PCM water, in PySCF, 11 runs (32 atoms): 473 to 2,915 s each on 16 vCPUs (AMD EPYC, Intel Xeon).", "relaxation of the lowest candidates by B3LYP-D4 in C-PCM water, in PySCF, 6 runs (32 atoms): 59 to 805 s each on 16 vCPUs (AMD EPYC, Intel Xeon).", "vibrations by B3LYP-D4 in C-PCM water, in PySCF, 10 runs (32 atoms): 648 to 1,048 s each on 32 vCPUs (AMD EPYC).", "def2-TZVPD single points in PySCF, in four functionals in SMD water, and in ωB97M-V also in C-PCM and a vacuum, 12 runs (32 atoms): 655 to 1,077 s each on 8 vCPUs (AMD EPYC, Intel Xeon).", "search by a learned potential (OrbMol-v2) plus a model of solvation, 3 runs (12 to 20 atoms): 213 to 287 s each on 16 vCPUs (AMD EPYC, Intel Xeon).", "relaxation of the lowest candidates by B3LYP-D4 in C-PCM water, in PySCF, 2 runs (18 to 20 atoms): 324 to 395 s each on 8 vCPUs (AMD EPYC).", "vibrations by B3LYP-D4 in C-PCM water, in PySCF, 2 runs (18 to 20 atoms): 315 to 345 s each on 16 vCPUs (AMD EPYC).", "relaxation of the lowest candidates by B3LYP-D4 in C-PCM water, in PySCF, 3 runs (3 to 12 atoms): 15 to 133 s each on 4 vCPUs (AMD EPYC).", "vibrations by B3LYP-D4 in C-PCM water, in PySCF, 3 runs (3 to 12 atoms): 7 to 235 s each on 4 vCPUs (AMD EPYC, Intel Xeon).", "search by a learned potential (OrbMol-v2) plus a model of solvation, 2 runs (3 to 5 atoms): 10 to 16 s each on 4 vCPUs (AMD EPYC).", "def2-TZVPD single points in PySCF, in four functionals in SMD water, and in ωB97M-V also in C-PCM and a vacuum, 5 runs (3 to 20 atoms): 18 to 338 s each on 4 vCPUs (AMD EPYC)."]}